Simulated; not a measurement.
{"formula": "Sr2FeWO6", "space_group": "P-1", "property": "refractive index and optical absorption", "method": {"name": "r²SCAN+U by independent particles, moved to HSE06's gap, without excitons, local fields, phonons or spin–orbit coupling", "program": "dft", "known_error": "We have no test on magnets, and in our tests on 54 other crystals with direct gaps over 1.2 eV, it missed the refractive index measured below the gap by 3% on average."}, "notes": ["In a magnet one shift for all transitions is crude, and those within an ion's own shell, which colour many such crystals, are missing. If p, d or f levels of W form a band edge, spin–orbit coupling mixes them, which can brighten a weak or forbidden transition, though not one that parity forbids, and can shrink the spread between polarisations.", "The onsets share the error of HSE06's gap. In our tests on 44 magnetic insulators of 3d metals, HSE06 missed the measured gap, mostly an edge of absorption, by 0.7 eV on average, and was usually too wide.", "The remaining notes are on the crystal's structure and ground state.", "In our tests on oxides, the gap in r²SCAN with a U missed measured ones by 0.5 eV on average, and was about as often too wide as too narrow.", "r²SCAN+U can choose the wrong magnetic order, or give one to a crystal that really has none.", "With a U, an order of the d orbitals can distort a crystal far more than it really does."], "caution": "The crystal's structure or ground state is in some doubt; see the notes after the results.", "values": {"refractive_index_at_long_wavelengths": 2.23, "electronic_permittivity": 4.98, "refractive_index_at_589_nm": 2.57, "refractive_index_at_589_nm_by_polarisation": {"at 22° from b": 2.44, "at 12° from a": 2.52, "at 18° from c": 2.74}, "birefringence_at_long_wavelengths": 0.055, "birefringence_at_589_nm": 0.302, "abbe_number": null, "onset_of_direct_absorption_at_1_per_μm_eV": 2.19, "onset_above_band_gap_eV": 0.18, "onset_of_direct_absorption_at_10_per_μm_eV": 2.28, "direct_absorption_at_589_nm_per_μm": 0.12, "efficiency_of_an_ideal_solar_cell_0.5_μm_thick_by_direct_absorption_percent": 15.8}, "structure": {"cell": {"a": 5.563, "b": 5.621, "c": 8.093, "alpha": 90.31, "beta": 90.75, "gamma": 90.05}, "sites": [["Sr", "2i", 0.0021, 0.5013, 0.2501], ["Sr", "2i", 0.4978, 0.9963, 0.2497], ["Fe", "1a", 0, 0, 0], ["Fe", "1h", 0.5, 0.5, 0.5], ["W", "1b", 0, 0, 0.5], ["W", "1e", 0.5, 0.5, 0], ["O", "2i", 0.0045, 0.9685, 0.2635], ["O", "2i", 0.2014, 0.7209, 0.5184], ["O", "2i", 0.217, 0.3002, 0.0078], ["O", "2i", 0.2798, 0.1956, 0.491], ["O", "2i", 0.3029, 0.7759, 0.9806], ["O", "2i", 0.493, 0.5313, 0.2364]], "relaxed_in": "r²SCAN+U (U = 2.5 eV on Fe and 3 eV on W)", "starting_structure": "a calculated one from the Materials Project"}, "ground_state": {"method": "r²SCAN+U", "program": "dft", "energy_above_hull_meV_per_atom": 0, "magnetic_order": "antiferromagnetic"}, "notes_on_the_results": {"notes": ["Every transition is moved up by 0.35 eV, which makes the least direct gap 2.03 eV, as in HSE06. That is also its band gap, to within 0.02 eV. The calculated cell, of 40 atoms, is nearly 2 copies of a smaller one, whose bands it folds together, so the least direct gap here may be an indirect gap of that smaller cell.", "The transition across r²SCAN+U's least direct gap is forbidden or nearly so: its Kane energy 2|p|²/m is under 0.01 eV. The first transition at that point whose mean Kane energy is 1 eV or more lies 2.59 eV higher.", "Some polarisation reaches 1 per μm at 2.18 eV, and at 2.29 eV all of them do, a spread of 0.12 eV. The first polarisation lies at 48° from a and the last at 33° from b, 80° apart.", "Up to 9 eV, the mean ε₂, smoothed by 0.1 eV, has peaks of 3.0 at 2.5 eV, 1.3 at 3.9 eV, 7.1 at 5.5 eV and 2.6 at 6.9 eV.", "Light of 589 nm lies above the direct gap, so the index there is the real part of a complex one, which we haven't tested and which can change fast with the wavelength. The mean index doesn't rise from 656 nm to 486, where it is 2.42 and 2.24, so it has no Abbe number.", "Sunlight (AM1.5G) offers 14.4 mA/cm² above the band gap of 2.01 eV, of which a film 500 nm thick on a mirror, with no reflection at its front, absorbs 10.1. With only the radiative loss of a perfect absorber with that gap, a film's efficiency would be 15.8%.", "The remaining notes are on the crystal's structure and ground state.", "The crystal's relaxation began in space group C2/m with 20 atoms in the primitive cell, and didn't keep that symmetry.", "The lowest calculated mixture of competing phases rests on the fitted energy of Fe, with which that metal's compounds are usually off by 0.1 eV for each of its atoms, and seldom by over 0.3. Alloys and other metal-rich compounds of Fe are left out in r²SCAN+U, and one of them might lower the mixture."]}, "run_times": {"this_property": ["HSE06 single point with band energies, 2 runs (40 atoms, 18 k-points, bands at 10 k-points, spin-polarised): 3.1 to 3.6 min each on 32 vCPUs (Intel Xeon).", "PBEsol+U single point, 2 runs (40 atoms, 8 k-points, spin-polarised): 56 to 96 s each on 4 vCPUs (Intel Xeon).", "PBEsol+U search for the lowest filling of the orbitals (40 atoms, 8 k-points, spin-polarised, light settings): 3.9 min on 4 vCPUs (Intel Xeon).", "r²SCAN+U single point with independent-particle optics (40 atoms, 96 k-points, 364 bands, k·p interpolation between the k-points, spin-polarised): 8.2 min on 16 vCPUs (Intel Xeon).", "r²SCAN+U single point with independent-particle optics (40 atoms, 96 k-points, 1 k-point for the optics, 135 empty bands, spin-polarised): 6.7 min on 16 vCPUs (Intel Xeon).", "Together these used 8.0 vCPU-hours."]}}